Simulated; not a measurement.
{"formula": "Ti3PoCl7", "space_group": "P3m1", "property": "relaxed structure and formation energy", "method": {"name": "r²SCAN+U+rVV10 (U = 1.4 eV on Ti)", "program": "our DFT code", "known_error": "On oxides and halides with a U in our tests, it missed measured formation enthalpies by 0.03 eV per atom and volumes by 2% on average."}, "notes": ["A learned potential took the relaxation's first steps, and DFT finished it. No distortion of lower symmetry was looked for, except any that an order of spins or orbitals brings, so the crystal may be unstable against one.", "The values with spin–orbit coupling rest on a further run, with no atom moved and the spins started along c. All the others leave it out. In our tests on six compounds, our DFT code and VASP differed by 0.01 eV per atom on average in the coupling's effect on the formation energy.", "The hull is built from a list of measured and predicted phases of these elements, in the same method. Most of those were relaxed by a learned potential and then loosely by DFT, which in a few left the potential's cell as it was.", "The energies of the metals with a U, and of O₂, F₂ and Cl₂, each have a shift that is fitted to measured formation enthalpies.", "The density takes Po's mass number as 209.", "A label such as Cl1 counts that element's sites, in the structure's order.", "Our list of phases has no other structure of this formula, so none was compared.", "Nearly all the compounds of Po from which the hull is built are copies of like elements' compounds, so a missing competing phase is likelier than usual.", "Polonium has no stable isotope, so this crystal is radioactive.", "Without spin–orbit coupling, the gap in r²SCAN+U+rVV10 of a compound of Pb, Bi or Po can be far wider than the real one, as it is in PbTe and Bi₂Te₃.", "With spin–orbit coupling a gap in r²SCAN+U+rVV10 is usually too narrow, so it needn't be nearer the real one than the gap without.", "r²SCAN+U+rVV10 can choose the wrong magnetic order, or give one to a crystal that really has none.", "A U can give moments to a compound with one d electron that really has none, as it does the metal SrVO₃, and VO₂, whose ions really pair."], "caution": "Some of these results are doubtful; see the notes after them.", "values": {"formation_energy_eV_per_atom": -1.653, "energy_above_hull_meV_per_atom": 65, "band_gap_eV": 1.12, "gap_is_direct": false, "least_direct_gap_eV": 1.23, "density_g_per_cm3": 3.44, "volume_Å3_per_atom": 26.36, "magnetic_order": "ferromagnetic", "kind_of_order_is_decided_in_this_method": false, "net_moment_μB_per_formula_unit": 3.0, "formation_energy_with_spin_orbit_eV_per_atom": -1.641, "band_gap_with_spin_orbit_eV": 0.92, "dimensions_of_bonding": 2, "is_polar": true, "nearest_neighbours_Å": {"Ti–Cl": 2.44, "Ti–Po": 2.82}, "neighbours": {"Ti": "5 Cl (4 at 2.44 and 1 at 2.61 Å) and 1 Po at 2.82 Å", "Po": "3 Ti at 2.82 Å", "Cl1": "3 Ti at 2.61 Å", "Cl2": "2 Ti at 2.44 Å (99° apart)", "Cl3": "2 Ti at 2.44 Å (93° apart)"}, "shortest_distances_of_other_pairs_Å": {"Ti–Ti": 3.55}, "lowest_mixture_of_other_formulas": [{"formula": "TiCl2", "space_group": "P-3m1", "share_of_atoms": 0.545, "formation_energy_eV_per_atom": -1.881, "structure_is_from": "the Materials Project"}, {"formula": "TiCl3", "space_group": "P-1", "share_of_atoms": 0.364, "formation_energy_eV_per_atom": -1.898, "structure_is_from": "the Materials Project"}, {"formula": "Po", "space_group": "P3_221", "share_of_atoms": 0.091, "formation_energy_eV_per_atom": -0.024, "lies_below_the_elements_reference": true, "structure_is_by_analogy": true}], "energy_above_that_mixture_meV_per_atom": 65}, "structure": {"cell": {"a": 7.252, "c": 6.365}, "sites": [["Ti", "3d", 0.1631, 0.8369, 0], ["Po", "1a", 0, 0, 0.3049], ["Cl", "1b", "1/3", "2/3", 0.766], ["Cl", "3d", 0.4921, 0.5079, 0.2017], ["Cl", "3d", 0.8387, 0.1613, 0.7885]], "relaxed_in": "r²SCAN+U+rVV10 (U = 1.4 eV on Ti)", "before_relaxation": {"source": "a guess, made by putting other elements into another crystal's structure, with its cell estimated from like compounds, by learned potentials and a fit to DFT's volumes", "space_group": "P3m1", "cell": {"a": 6.992, "c": 6.851}, "sites": [["Ti", "3d", 0.1486, 0.8514, 0], ["Po", "1a", 0, 0, 0.3036], ["Cl", "1b", "1/3", "2/3", 0.8001], ["Cl", "3d", 0.4952, 0.5048, 0.1818], ["Cl", "3d", 0.8381, 0.1619, 0.7887]]}}, "notes_on_the_results": {"notes": ["Through its 5 Cl, Ti shares edges with 2 Ti, and corners with 2 Ti (Ti–Cl–Ti 93°). That count leaves out Po.", "The strongest bonds, judged by their lengths, form layers, and the shortest contact between those is Po–Cl at 3.69 Å.", "The formation energy is relative to Ti's fitted energy, simple cubic Po and Cl₂'s fitted energy.", "The magnetic order is undecided, since the lowest states are too close to rank with confidence.", "The gap depends on the order: in r²SCAN+U+rVV10 and on the same k-points, another state, with opposed spins and no net moment, has a gap that is 0.07 eV wider.", "Occupations of the d shells' natural orbitals, out of 1 for each spin, with U = 1.4 eV on Ti: Ti, majority 0.96, 0.30, 0.27, 0.16, 0.10 and minority 0.26, 0.22, 0.09, 0.08, 0.06.", "The electrons with a U may settle in several states, and this is the lowest that a search found in this cell.", "The band gap is indirect, from H to A. Both edges of the gap belong to the majority spin. The least direct gap within one spin lies at H."]}, "run_times": {"relaxation_and_ground_state": ["The learned potential PET-MAD, first guess at the structure, which DFT may not use (11 atoms): 13 s on 4 vCPUs (AMD EPYC).", "Our DFT code, r²SCAN+U+rVV10 single point, 8 runs: from 15 s (11 atoms, 3×3×3 k-mesh, spin-polarised, light settings) to 2.1 min (22 atoms, 24 k-points, spin-polarised, light settings) on 4 vCPUs, summing to 8.0 min.", "Our DFT code, r²SCAN+U+rVV10 single point, 12 runs (spin-polarised, light settings): from 15 s (11 atoms, 150 k-points) to 97 s (22 atoms, 24 k-points) on 16 vCPUs, summing to 8.8 min.", "Our DFT code, r²SCAN+U+rVV10 relaxation, 5 runs (spin-polarised): from 43 s (11 atoms, 150 k-points, 2 steps) to 6.5 min (22 atoms, 36 k-points, 18 steps) on 16 vCPUs, summing to 16 min.", "Our DFT code, r²SCAN+U+rVV10 search for the lowest filling of the orbitals (11 atoms, 9 k-points, spin-polarised, light settings): 1.8 min on 4 vCPUs (AMD EPYC).", "Our DFT code, r²SCAN+U+rVV10 single point with band energies, 3 runs (11 atoms, 150 k-points, spin-polarised): from 23 s (bands at 7 k-points) to 36 s (bands at 21 k-points) on 16 vCPUs (AMD EPYC), summing to 90 s.", "Our DFT code, r²SCAN+U+rVV10 single point with band energies (11 atoms, 3×3×3 k-mesh, bands at 11 k-points, spin-polarised): 32 s on 4 vCPUs (AMD EPYC).", "Our DFT code, r²SCAN+U+rVV10+SOC single point with band energies, 2 runs (11 atoms, 3×3×3 k-mesh): 81 s (bands at 11 k-points) and 2.7 min (with a search for the band edges over many further k-points) on 16 vCPUs.", "Together these used 8.7 vCPU-hours."]}}